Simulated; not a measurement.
{"formula": "BiCuO3", "space_group": "P2_1/c", "property": "elastic stiffness", "method": {"name": "r²SCAN, from the stresses under strains of about 1% with the atoms relaxed, at 0 K", "program": "dft", "known_error": "In our tests of r²SCAN on semiconductors and insulators without moments, the bulk modulus was typically 6% from the measured one (167 crystals), and the shear modulus 4%, mostly too high (57)."}, "notes": ["The constants are the independent ones, in Voigt's notation, with x along a and y in the plane of a and b.", "The first three moduli are a polycrystal's, as Hill's means of Reuss's and Voigt's bounds, and they give the sound speeds and the Debye temperature. The hydrostatic bulk modulus is a single crystal's, in the limit of zero pressure. The minimum conductivity is Cahill's estimate of what vibrations alone would carry in the same solid fully disordered, at high temperature, and isn't the crystal's.", "An elastically stable crystal can still have unstable vibrations.", "The values leave out spin–orbit coupling.", "The remaining notes are on the crystal's structure and ground state.", "r²SCAN binds monovalent Cu in oxides too weakly against divalent Cu and the metal, by about 0.1 eV for each Cu atom in our test against measurement. So it makes Cu₂O unstable against CuO and Cu, though the real one is stable.", "r²SCAN puts Cu's and Ag's filled d levels too high, so such a compound's gap is typically 0.8 to 1.5 eV too narrow, and can close."], "values": {"bulk_modulus_GPa": 47.1, "shear_modulus_GPa": 32.6, "young_modulus_GPa": 79.5, "poisson_ratio": 0.22, "elastically_stable": true, "elastic_constants_GPa": {"C11": 77.7, "C12": 27.2, "C13": 33.0, "C22": 105, "C23": 22.3, "C33": 88.4, "C44": 31.0, "C55": 38.4, "C66": 41.3, "C15": 14.4, "C25": -10.2, "C35": 19.6, "C46": -4.2}, "density_g_per_cm3": 7.82, "hydrostatic_bulk_modulus_GPa": 45.7, "bulk_modulus_bounds_GPa": [45.7, 48.5], "shear_modulus_bounds_GPa": [30.5, 34.7], "universal_anisotropy_index": 0.75, "bulk_over_shear_modulus": 1.44, "young_moduli_along_x_y_z_GPa": [58.7, 85.1, 66.2], "linear_compressibilities_along_x_y_z_per_TPa": [8.84, 4.9, 8.14], "longitudinal_sound_speed_km_per_s": 3.4, "transverse_sound_speed_km_per_s": 2.04, "mean_sound_speed_km_per_s": 2.26, "debye_temperature_K": 282, "minimum_lattice_thermal_conductivity_W_per_m_K": 0.73}, "structure": {"cell": {"a": 6.243, "b": 5.168, "c": 8.63, "beta": 102.12}, "sites": [["Bi", "4e", 0.1897, 0.2059, 0.1538], ["Cu", "4e", 0.4043, 0.7162, 0.0534], ["O", "4e", 0.13, 0.6886, 0.5639], ["O", "4e", 0.3147, 0.0999, 0.4556], ["O", "4e", 0.4975, 0.0002, 0.8292]], "relaxed_in": "r²SCAN", "starting_structure": "a calculated one from the Alexandria database"}, "ground_state": {"method": "r²SCAN", "program": "dft", "energy_above_hull_meV_per_atom": 52, "magnetic_order": "none"}, "run_times": {"this_property": ["r²SCAN relaxation in a fixed cell for the elastic constants, 9 runs (20 atoms, 200 k-points): from 21 s (2 steps) to 62 s (6 steps) on 16 vCPUs (AMD EPYC), summing to 6.4 min.", "r²SCAN single point for the elastic constants (20 atoms, 200 k-points): 15 s on 16 vCPUs (AMD EPYC).", "Together these used 1.8 vCPU-hours."]}}